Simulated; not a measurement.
{"formula": "Cr2Mn", "space_group": "Cmcm", "property": "magnetic ground state among collinear orders", "method": {"name": "r²SCAN", "program": "dft", "known_error": "On metals of V to Ni other than oxides and halides in our tests, it told rightly whether a magnet has a net moment or is an antiferromagnet in 82 of 96, made strong magnets' net moments 14% too large on average, and gave moments to 13 of 22 that have no magnetic order. Its competing phases and elements may have used any of our builds. Put on one zero, their energies agreed within 0.13 meV per atom in nine of ten, but about one magnetic run in fifty ended in another state."}, "notes": ["The moments are spins alone, and a site's is that within a sphere whose radius is about 0.4 of its atom's shortest bond.", "A label such as Cr1 counts that element's sites, in the structure's order.", "r²SCAN puts the magnetic metals Cr, Fe and Co too low in energy beside many of their compounds, so one that has been made can seem unstable, most of all where that element is among its competing phases.", "Plain r²SCAN's moments in the antiferromagnetic metals that we tested were about right where the measured ones are large, but 1 to 2 μB too high where those are about 2 μB or less. Plain r²SCAN also gives moments, small or large, to many metals that have no magnetic order.", "r²SCAN's large moments on Cr or Mn made several metals' volumes over 5% too large in our tests."], "caution": "Some of these results are doubtful; see the notes after them.", "values": {"magnetic_order": "antiferromagnetic", "kind_of_order_is_decided_in_this_method": true, "net_moment_μB_per_formula_unit": 0.0, "site_moments_μB": {"Cr1": [2.86, -2.86], "Cr2": [2.84, -2.84], "Mn": [3.63, -3.63]}, "list_of_orders": [{"order": "the ground state's order (spins opposed in all of the Cr2–Mn pairs at 2.59 Å, all of the Cr1–Mn pairs at 2.62 Å, all of the Cr2–Cr2 pairs at 2.62 Å and all of the Cr1–Mn pairs at 2.66 Å)", "energy_meV_per_magnetic_atom": -516}, {"order": "spins opposed in all of the Cr2–Mn pairs at 2.59 Å, all of the Cr1–Mn pairs at 2.62 Å, all of the Cr2–Cr2 pairs at 2.62 Å and none of the Cr1–Mn pairs at 2.66 Å", "energy_meV_per_magnetic_atom": -415}, {"order": "spins opposed in none of the Cr2–Mn pairs at 2.59 Å, all of the Cr1–Mn pairs at 2.62 Å, none of the Cr2–Cr2 pairs at 2.62 Å and all of the Cr1–Mn pairs at 2.66 Å (1.2 to 2.8 μB on Cr)", "energy_meV_per_magnetic_atom": -221}, {"order": "spins opposed in all of the Cr2–Mn pairs at 2.59 Å, none of the Cr1–Mn pairs at 2.62 Å, none of the Cr2–Cr2 pairs at 2.62 Å and none of the Cr1–Mn pairs at 2.66 Å", "energy_meV_per_magnetic_atom": 0}]}, "structure": {"cell": {"a": 2.975, "b": 12.963, "c": 4.309}, "sites": [["Cr", "4c", 0, 0.0835, 0.25], ["Cr", "4c", 0, 0.7498, 0.25], ["Mn", "4c", 0, 0.4137, 0.25]], "relaxed_in": "r²SCAN", "starting_structure": "a calculated one from the Alexandria database"}, "ground_state": {"method": "r²SCAN", "program": "dft", "energy_above_hull_meV_per_atom": 23}, "notes_on_the_results": {"notes": ["By their coarse meshes of k-points, the list's energies can be several meV off.", "Spins are opposed in all of the Cr2–Mn pairs at 2.59 Å and in all of the Cr1–Mn pairs at 2.62 Å. The spins form alternating (100) layers, 1.5 Å apart.", "This is the lowest state found from 63 collinear starts. The list's distances and energies, per Cr or Mn atom, are from rougher runs with fewer k-points, on one structure close to the final one. With the two compared states relaxed and with the full k-points, this state lies 213 meV per Cr or Mn atom below the state that parallel spins led to. Some spins of a parallel start turned over by themselves, so there is no relaxed parallel state to compare with. The list leaves out further states, from −179 up."]}}